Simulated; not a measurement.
{"formula": "Mg4Te3Se", "space_group": "P-4m2", "property": "band gap under pressure", "method": {"name": "r²SCAN+rVV10, from cells of slightly less and more volume with the shape and atoms relaxed, at 0 K", "program": "dft", "known_error": "In our tests of r²SCAN on nine mostly stiff crystals without moments, the gap's dE/d ln V was on average 1.0 eV from the measured one and its dE/dP 7 meV per GPa, though a soft crystal's error per GPa can be many times that."}, "notes": ["The slopes leave out spin–orbit coupling, which can change them.", "The remaining notes are on the crystal's structure and ground state.", "The gap in r²SCAN+rVV10 is typically 20 to 30% too narrow, by our tests.", "With spin–orbit coupling a gap in r²SCAN+rVV10 is usually too narrow, so it needn't be nearer the real one than the gap without."], "caution": "Some of these results are doubtful; see the notes after them.", "structure": {"cell": {"a": 4.476, "c": 12.533}, "sites": [["Mg", "2g", 0, 0.5, 0.1314], ["Mg", "2g", 0, 0.5, 0.6074], ["Te", "1a", 0, 0, 0], ["Te", "2f", 0.5, 0.5, 0.2623], ["Se", "1d", 0, 0, 0.5]], "relaxed_in": "r²SCAN+rVV10", "starting_structure": "a calculated one from the Materials Project"}, "values": {"gap_slope_with_pressure_meV_per_GPa": null, "gap_slope_with_log_volume_eV": null, "least_direct_gap_slope_with_log_volume_eV": null, "hydrostatic_bulk_modulus_GPa": 41.2}, "ground_state": {"method": "r²SCAN+rVV10", "program": "dft", "energy_above_hull_meV_per_atom": 19, "band_gap_eV": 2.76, "band_gap_with_spin_orbit_eV": 2.51, "magnetic_order": "none"}, "notes_on_the_results": {"notes": ["With 2% less and more volume (steps of 0.02 in ln V), and the shape and atoms relaxed, the pressure changes by +0.86 and −0.79 GPa, which is a bulk modulus of 41.2 GPa. Each 1% of volume changes a by 0.31% and c by 0.38%.", "The r²SCAN+rVV10 gap changes by +39 meV when squeezed and by −51 meV when stretched. Those make no single slope. The squeezed side alone gives a dE/d ln V of −1.97 eV and the stretched side −2.54, and neither counts as a result.", "The least direct gap changes by +39 meV when squeezed and by −51 meV when stretched. Those make no single slope. The squeezed side alone gives a dE/d ln V of −1.97 eV and the stretched side −2.54, and neither counts as a result."]}, "run_times": {"this_property": ["r²SCAN+rVV10 relaxation in a fixed cell, 7 runs (8 atoms, 144 k-points): from 7 s to 14 s (both of those: 1 step) on 16 vCPUs (AMD EPYC), summing to 76 s.", "r²SCAN+rVV10 single point with band energies, 3 runs (8 atoms, bands at 30 k-points): from 14 s (36 k-points) to 14 s (32 k-points) on 4 vCPUs (AMD EPYC), summing to 42 s.", "Together these used 23 vCPU-minutes."]}}